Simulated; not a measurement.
{"material": "amorphous Si₃₇B₃₃Al₃₀ oxide", "nominal_atomic_percent": {"Al": 11.17, "B": 12.29, "O": 62.76, "Si": 13.78}, "how_its_cells_were_made": "The learned potential PET-MAD-S 1.6 cooled 6 melts of about 102 atoms (starting temperature 4200 to 4500 K) at 120 K/ps, with its pressure corrected to DFT's, to 45% of their starting temperature, and then to 300 K in a few ps. VASP, in r²SCAN+rVV10 without spin, then relaxed each glass's atoms and volume at 0 K. Springs kept the hot anions from pairing. So fast a quench leaves more disorder than a real glass has, and the composition may really crystallise or unmix.", "cell": "Number 2 of 6. One cell's values scatter about the glass's.", "atoms_in_the_cell": {"Al": 12, "B": 12, "O": 64, "Si": 14}, "structure": {"method": "A learned potential's quench, last relaxed in r²SCAN+rVV10 by our DFT code.", "cubic_cell_side_angstrom": 11.049, "positions_angstrom": {"Al": [[4.99, 4.07, 1.89], [7.1, 1.79, 6.27], [7.56, 3.38, 3.26], [7.5, 8.87, 5.04], [5.33, 1.59, 4.2], [2.18, 9.19, 5.97], [3.01, 5.99, 1.4], [2.29, 8.56, 2.05], [6.14, 6.02, 4.23], [6.73, 3.72, 8.62], [0.51, 1.8, 4.57], [5.53, 6.15, 10.55]], "B": [[7.94, 6.65, 6.31], [9.82, 3.98, 4.45], [3.69, 10.34, 4.02], [3.75, 8.16, 10.53], [10.16, 5.99, 5.57], [3.41, 9.57, 8.59], [4.86, 2.56, 10.05], [0.58, 9.91, 0.22], [5.95, 10.67, 0.84], [7.93, 7.31, 8.7], [5.01, 1.72, 1.28], [0.58, 1.91, 7.39]], "O": [[6.16, 5.09, 9.37], [7.03, 2.12, 4.5], [0.32, 0.15, 0.54], [10.72, 4.87, 5.05], [8.6, 3.76, 8.63], [10.68, 2.02, 8.41], [8.44, 9.06, 0.86], [4.46, 3.13, 4.87], [9.03, 5.86, 6.37], [10.07, 2.67, 4.33], [4.59, 5.4, 0.8], [2.88, 9.58, 3.31], [9.04, 4.31, 0.05], [4.45, 7.29, 9.8], [4.68, 0.09, 3.65], [2.82, 7.7, 5.5], [1.81, 2.46, 7.69], [10.91, 5.0, 9.45], [0.59, 9.6, 5.54], [10.29, 2.29, 1.36], [8.79, 1.82, 10.28], [4.75, 6.93, 3.74], [4.87, 0.49, 0.76], [5.97, 9.54, 0.09], [0.91, 8.99, 1.15], [2.34, 4.78, 9.01], [7.67, 9.3, 3.41], [8.73, 6.36, 9.28], [8.96, 9.2, 5.9], [6.76, 7.02, 0.39], [10.75, 8.43, 7.69], [2.37, 6.93, 2.87], [5.99, 2.35, 9.39], [0.69, 0.82, 3.15], [4.94, 2.81, 0.42], [1.67, 5.58, 0.37], [7.41, 7.2, 7.43], [1.36, 7.16, 9.33], [1.93, 2.78, 4.43], [6.41, 3.32, 6.88], [5.6, 5.39, 5.75], [3.34, 9.36, 9.92], [3.35, 7.86, 0.78], [5.14, 2.27, 2.53], [3.6, 2.55, 9.56], [7.62, 8.43, 9.41], [8.64, 4.49, 3.99], [9.45, 11.0, 2.35], [6.96, 0.01, 1.65], [2.21, 9.22, 7.86], [3.53, 10.31, 5.5], [4.43, 10.14, 7.9], [3.34, 4.28, 2.59], [6.06, 9.4, 5.85], [3.96, 3.89, 7.33], [8.2, 1.44, 7.56], [2.91, 5.26, 4.9], [0.47, 9.61, 9.91], [5.54, 0.88, 6.11], [10.69, 7.21, 5.37], [7.74, 2.76, 1.64], [6.23, 4.63, 3.06], [7.41, 7.05, 5.05], [0.37, 1.29, 6.24]], "Si": [[10.45, 8.68, 6.08], [4.99, 10.41, 6.38], [1.3, 5.63, 9.88], [9.33, 4.94, 9.65], [10.76, 0.8, 1.9], [3.24, 6.75, 4.3], [5.06, 4.01, 6.2], [9.12, 2.09, 8.7], [2.86, 3.41, 8.4], [3.01, 3.85, 4.14], [7.23, 8.47, 11.0], [0.86, 8.57, 8.78], [8.96, 2.76, 0.6], [8.18, 10.07, 2.12]]}}, "density": {"method": "The volume that VASP's r²SCAN+rVV10 gave after the learned potential's quench.", "known_error": "It was 4% from the measured density (root mean square) in 45 oxide glasses and dense films.", "g_per_cm3": 2.3}, "thermal_conductivity": {"method": "Calculated by the harmonic theory of Allen and Feldman, in r²SCAN+rVV10 without spin, by our plane-wave PAW DFT code. That relaxed the cell's atoms again at its volume, to 0.003 eV/Å, and found its force constants by perturbation theory, at 500 eV and Γ. They were interpolated to 4×4×4 wavevectors, with the long-ranged forces of the Born charges. A mode's diffusivity sums its couplings to the others by the heat flux, and we gave that sum's delta function a Gaussian's standard deviation of 1.6 meV, which is four spacings of the lower half of the modes. The modes have Bose–Einstein statistics, and the structure is frozen at every temperature. Anharmonicity, the long free paths of sound waves, any electrons' heat and a film's interfaces are left out.", "known_error": "It usually reads low, and it failed its check on films. For about 55 bulk oxide glasses at room temperature, it gave a median 0.8 of the measured value, and 0.65 to 1.1 for eight in ten. About a quarter of those were measured as diffusivities, which we multiplied by our own heat capacities. For 19 oxide and nitride films the median was 0.8 too, but that range was 0.5 to 1.6, and it predicted the changes between one laboratory's films no better than assuming none. In–Zn and In–Ga–Zn oxides read 0.45 to 0.75, and no oxide of Hf or Zr could be checked. Other temperatures are nearly unchecked, and the cold values can be much lower still, as Si₃N₄'s was at 100 K.", "at_300_k_w_per_m_k": 0.817, "along_x_y_and_z_at_300_k_w_per_m_k": [0.734, 0.737, 0.98], "by_temperature_w_per_m_k": {"100 K": 0.381, "150 K": 0.542, "200 K": 0.661, "250 K": 0.75, "300 K": 0.817, "400 K": 0.908, "500 K": 0.965, "600 K": 1.0}}, "dielectric_response": {"method": "Perturbation theory in r²SCAN+rVV10 by our DFT code, on a shifted 2×2×2 mesh, with the ions' part from the harmonic modes at Γ. One soft mode can dominate that part in a cell.", "known_error": "These weren't themselves checked against measurements. In 356 oxide cells both constants were a median 2% above those of a method in VASP, whose static constant erred by about 25% against measured oxides. That one was 1.6 to 1.8 times too high for five of nine films with much La or Zr, and only 0.4 to 0.6 of the four highest measured constants, those of Nb₂O₅, SrTa₂O₆, LaLuO₃ and a bismuth borate.", "electronic_dielectric_constant": 2.28, "static_dielectric_constant": 4.63, "mean_born_charges_e": {"Al": 2.71, "B": 2.2, "O": -1.62, "Si": 3.2}}, "run_times": ["r²SCAN+rVV10 relaxation, perturbation theory with a field and Allen–Feldman sums in our DFT code (102 atoms): 475 s on 16 vCPUs (AMD EPYC)."]}